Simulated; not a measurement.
{"formula": "VCo4Ni2", "space_group": "P1", "property": "orbital make-up of the electronic states", "method": {"name": "r²SCAN, with Löwdin's projections of the states", "program": "our DFT code", "known_error": "In our tests on 61 crystals, our DFT code and VASP agreed within 0.05 eV on a centre and 1 point on a share nine times in ten, but another choice of orbitals often changes a share by 10 to 60% of itself, and typically moves a centre by 0.1 eV, or by 0.3 for an early metal's d and 0.7 for a metal's p."}, "notes": ["Our DFT code projects the states on free atoms' orbitals, made orthogonal by Löwdin's method, and our own script averages over energy, so counts and shares are approximate.", "A shell's centre is the mean energy of the middle 80% of its filled states, over all its element's atoms, and its marks are the means around their 10% and 90% points. Its count includes its share of the bonds, so a formally empty shell has one too.", "Energies are from the Fermi level, and states are counted down to −12 eV, or −17 for V 3d. A shell may have gaps between its marks, so its centre is a mean and needn't be a level. Weight in a distant band can pull a mark far out, and the centre too.", "Densities of states are of both spins, and are converged to about 5%, except beside narrow peaks and in dips. Those at the Fermi level are averaged over about 0.1 eV, so beside a steep edge they take in its tail.", "The rest of the states lies in shells that aren't named, such as most elements' outer s, or in no orbital, as between the atoms. Most metals' empty p shells aren't projected on, so their neighbours' counts and shares take in part of that weight.", "The remaining notes are on the crystal's structure and ground state.", "r²SCAN puts the magnetic metals Cr, Fe and Co too low in energy beside many of their compounds, so one that has been made can seem unstable, most of all where that element is among its competing phases.", "r²SCAN can give a metal moments that are too large, or that the real one lacks, and can choose the wrong order."], "values": {"filled_shells": {"V 3d": {"electrons_per_atom": 3.9, "centre_eV": -2.75, "lower_mark_eV": -4.9, "upper_mark_eV": -0.6}, "Co 3d": {"electrons_per_atom": 7.8, "centre_eV": -2.79, "lower_mark_eV": -4.8, "upper_mark_eV": -0.8}, "Ni 3d": {"electrons_per_atom": 8.8, "centre_eV": -2.4, "lower_mark_eV": -4.3, "upper_mark_eV": -0.9}}, "states_at_the_fermi_level_per_eV_per_atom": 0.84, "mean_states_per_eV_per_atom_in_ranges_from_the_fermi_level": {"−1.5 to 0 eV": 1.23, "−0.3 to 0 eV": 0.87, "0 to 0.3 eV": 0.9, "0 to 1.5 eV": 1.26}, "shares_at_the_fermi_level_percent": {"Co 3d": 55, "Ni 3d": 20, "V 3d": 14, "the rest": 10}, "states_at_the_fermi_level_per_eV_per_atom_of_its_element": {"V 3d": 0.85, "Co 3d": 0.81, "Ni 3d": 0.6}}, "structure": {"cell": {"a": 4.947, "b": 5.61, "c": 6.099, "alpha": 111.97, "beta": 89.88, "gamma": 102.6}, "sites": [["V", "1a", 0, 0, 0], ["V", "1a", 0.4228, 0.7184, 0.5872], ["Co", "1a", 0.0645, 0.286, 0.438], ["Co", "1a", 0.1341, 0.5724, 0.8686], ["Co", "1a", 0.2165, 0.8625, 0.2917], ["Co", "1a", 0.3632, 0.4349, 0.1498], ["Co", "1a", 0.5, 0.0064, 0.0158], ["Co", "1a", 0.5746, 0.2872, 0.4323], ["Co", "1a", 0.6383, 0.5688, 0.8658], ["Co", "1a", 0.8586, 0.4351, 0.1518], ["Ni", "1a", 0.2816, 0.1444, 0.7193], ["Ni", "1a", 0.7138, 0.8594, 0.2934], ["Ni", "1a", 0.7817, 0.1455, 0.7205], ["Ni", "1a", 0.9257, 0.7165, 0.5755]], "relaxed_in": "r²SCAN", "starting_structure": "a calculated one from the Alexandria database"}, "ground_state": {"method": "r²SCAN", "program": "our DFT code", "energy_above_hull_meV_per_atom": 83, "magnetic_order": "ferrimagnetic"}, "notes_on_the_results": {"notes": ["Within 1.5 eV of the Fermi level the density of states, per eV and atom and averaged over about 0.1 eV, is highest (2.13) at −1.40 eV. Within 1.5 eV of the Fermi level it is lowest (0.75) at the upper end of that range."]}, "run_times": {"this_property": ["Our DFT code, r²SCAN single point with density of states (14 atoms, 392 k-points, 2,184-point k-mesh for the density of states, spin-polarised): 16 min on 16 vCPUs (Intel Xeon)."]}}